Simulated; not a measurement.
{"formula": "Sn2(PO4)Cl", "space_group": "Ama2", "property": "shifts of the vibrations at Γ with pressure", "method": {"name": "harmonic modes at Γ, from force constants by perturbation theory in r²SCAN, in cells with 2% less and more volume, with the shape and atoms relaxed", "program": "The DFT code, with our own scripts for the modes and their slopes", "known_error": "In our tests on 14 insulators without moments, half of 62 measured slopes, all under 10 cm⁻¹ per GPa, were met within 0.4, and nine in ten within 1.1."}, "notes": ["A Grüneisen parameter is −d ln ν/d ln V, and a slope is that times the frequency over the bulk modulus, both at zero pressure and 0 K.", "Under 50 cm⁻¹ neither a Grüneisen parameter nor a slope counts as a value, since a small error in the forces can change them much.", "In our tests, two codes' Grüneisen parameters differed by up to 0.15 for lines above 170 cm⁻¹, and mostly by up to 0.4 for those from 90 to 150, and none under 90 was compared. For a line near 90 cm⁻¹ that pressure softens fast, they were −5.9 and −4.4.", "Polar modes are taken at their transverse frequencies.", "Wavevectors q are in the reciprocal axes of the conventional cell. After ≡ comes the shortest equivalent one.", "The values leave out spin–orbit coupling.", "The remaining notes are on the crystal's structure and ground state.", "The gap in r²SCAN is typically 20 to 30% too narrow, by our tests."], "caution": "Some of these results are doubtful; see the notes after them.", "structure": {"cell": {"a": 13.34, "b": 8.904, "c": 4.81}, "sites": [["Sn", "8c", 0.111, 0.1964, 0], ["P", "4b", 0.25, 0.3658, 0.4838], ["O", "4b", 0.25, 0.0404, 0.977], ["O", "4b", 0.25, 0.3133, 0.1748], ["O", "8c", 0.1546, 0.3076, 0.6228], ["Cl", "4a", 0, 0, 0.5882]], "relaxed_in": "r²SCAN", "starting_structure": "a calculated one from the Materials Project"}, "values": {"highest_mode_slope_cm-1_per_GPa": 6.7, "highest_mode_gruneisen_parameter": 0.19, "least_gruneisen_parameter_of_modes_from_50_cm-1": -0.1, "modes": [{"frequency_cm-1": 34, "symmetry": "A1", "allowed_in": "Raman and infrared", "gruneisen_parameter": null, "slope_cm-1_per_GPa": null, "kinetic_energy_and_motion": "Sn 78%"}, {"frequency_cm-1": 42, "symmetry": "B2", "allowed_in": "Raman and infrared", "gruneisen_parameter": null, "slope_cm-1_per_GPa": null, "kinetic_energy_and_motion": "Sn 72%, O 18%"}, {"frequency_cm-1": 50, "symmetry": "B1", "allowed_in": "Raman and infrared", "gruneisen_parameter": null, "slope_cm-1_per_GPa": null, "kinetic_energy_and_motion": "Sn 84%"}, {"frequency_cm-1": 52, "symmetry": "A2", "allowed_in": "Raman", "gruneisen_parameter": 4.1, "slope_cm-1_per_GPa": 6.8, "kinetic_energy_and_motion": "Sn 74%, O 17%"}, {"frequency_cm-1": 60, "symmetry": "A2", "allowed_in": "Raman", "gruneisen_parameter": 2.8, "slope_cm-1_per_GPa": 5.3, "kinetic_energy_and_motion": "Sn 96%"}, {"frequency_cm-1": 63, "symmetry": "B1", "allowed_in": "Raman and infrared", "gruneisen_parameter": 5.3, "slope_cm-1_per_GPa": 10.8, "kinetic_energy_and_motion": "Cl 54%, Sn 42%"}, {"frequency_cm-1": 83, "symmetry": "A2", "allowed_in": "Raman", "gruneisen_parameter": 0.5, "slope_cm-1_per_GPa": 1.4, "kinetic_energy_and_motion": "Sn 78%, Cl 17%"}, {"frequency_cm-1": 85, "symmetry": "B2", "allowed_in": "Raman and infrared", "gruneisen_parameter": 2.3, "slope_cm-1_per_GPa": 6.3, "kinetic_energy_and_motion": "O 65%, Cl 20%; turns PO₄ groups"}, {"frequency_cm-1": 91, "symmetry": "B1", "allowed_in": "Raman and infrared", "gruneisen_parameter": 3.0, "slope_cm-1_per_GPa": 8.8, "kinetic_energy_and_motion": "Cl 71%, Sn 24%"}, {"frequency_cm-1": 93, "symmetry": "A1", "allowed_in": "Raman and infrared", "gruneisen_parameter": 1.6, "slope_cm-1_per_GPa": 4.8, "kinetic_energy_and_motion": "O 92%; turns PO₄ groups"}, {"frequency_cm-1": 95, "symmetry": "B1", "allowed_in": "Raman and infrared", "gruneisen_parameter": 1.5, "slope_cm-1_per_GPa": 4.7, "kinetic_energy_and_motion": "Sn 59%, Cl 33%"}, {"frequency_cm-1": 108, "symmetry": "B2", "allowed_in": "Raman and infrared", "gruneisen_parameter": 1.0, "slope_cm-1_per_GPa": 3.6, "kinetic_energy_and_motion": "Cl 81%"}, {"frequency_cm-1": 116, "symmetry": "B2", "allowed_in": "Raman and infrared", "gruneisen_parameter": 2.8, "slope_cm-1_per_GPa": 10.4, "kinetic_energy_and_motion": "Cl 71%, O 24%"}, {"frequency_cm-1": 121, "symmetry": "A2", "allowed_in": "Raman", "gruneisen_parameter": 2.1, "slope_cm-1_per_GPa": 8.1, "kinetic_energy_and_motion": "Cl 81%, Sn 16%"}, {"frequency_cm-1": 125, "symmetry": "A1", "allowed_in": "Raman and infrared", "gruneisen_parameter": 2.0, "slope_cm-1_per_GPa": 8.2, "kinetic_energy_and_motion": "Cl 87%"}, {"frequency_cm-1": 157, "symmetry": "B1", "allowed_in": "Raman and infrared", "gruneisen_parameter": 0.2, "slope_cm-1_per_GPa": 1.1, "kinetic_energy_and_motion": "O 66%, P 15%"}, {"frequency_cm-1": 161, "symmetry": "A1", "allowed_in": "Raman and infrared", "gruneisen_parameter": 0.6, "slope_cm-1_per_GPa": 3.0, "kinetic_energy_and_motion": "Sn 84%"}, {"frequency_cm-1": 164, "symmetry": "A2", "allowed_in": "Raman", "gruneisen_parameter": -0.1, "slope_cm-1_per_GPa": -0.4, "kinetic_energy_and_motion": "O 83%; turns PO₄ groups"}, {"frequency_cm-1": 168, "symmetry": "B2", "allowed_in": "Raman and infrared", "gruneisen_parameter": 0.6, "slope_cm-1_per_GPa": 3.3, "kinetic_energy_and_motion": "Sn 70%"}, {"frequency_cm-1": 184, "symmetry": "A1", "allowed_in": "Raman and infrared", "gruneisen_parameter": 0.58, "slope_cm-1_per_GPa": 3.4, "kinetic_energy_and_motion": "O 65%, Sn 21%; shifts PO₄ groups"}, {"frequency_cm-1": 186, "symmetry": "B2", "allowed_in": "Raman and infrared", "gruneisen_parameter": 0.61, "slope_cm-1_per_GPa": 3.7, "kinetic_energy_and_motion": "O 61%, Sn 23%; shifts PO₄ groups"}, {"frequency_cm-1": 189, "symmetry": "B1", "allowed_in": "Raman and infrared", "gruneisen_parameter": 1.01, "slope_cm-1_per_GPa": 6.1, "kinetic_energy_and_motion": "O 85%; turns PO₄ groups"}, {"frequency_cm-1": 201, "symmetry": "A2", "allowed_in": "Raman", "gruneisen_parameter": 1.32, "slope_cm-1_per_GPa": 8.5, "kinetic_energy_and_motion": "O 83%; turns PO₄ groups"}, {"frequency_cm-1": 235, "symmetry": "A1", "allowed_in": "Raman and infrared", "gruneisen_parameter": -0.05, "slope_cm-1_per_GPa": -0.4, "kinetic_energy_and_motion": "O 45%, Sn 39%, P 16%; shifts PO₄ groups"}, {"frequency_cm-1": 239, "symmetry": "B2", "allowed_in": "Raman and infrared", "gruneisen_parameter": 0.05, "slope_cm-1_per_GPa": 0.3, "kinetic_energy_and_motion": "O 44%, Sn 40%, P 15%; shifts PO₄ groups"}, {"frequency_cm-1": 302, "symmetry": "B1", "allowed_in": "Raman and infrared", "gruneisen_parameter": 0.27, "slope_cm-1_per_GPa": 2.6, "kinetic_energy_and_motion": "O 81%; turns PO₄ groups"}, {"frequency_cm-1": 353, "symmetry": "A2", "allowed_in": "Raman", "gruneisen_parameter": 0.16, "slope_cm-1_per_GPa": 1.8, "kinetic_energy_and_motion": "O 64%, P 19%, Sn 17%; stretches Sn–O"}, {"frequency_cm-1": 407, "symmetry": "A2", "allowed_in": "Raman", "gruneisen_parameter": 0.37, "slope_cm-1_per_GPa": 4.9, "kinetic_energy_and_motion": "O 100%; bends PO₄ groups"}, {"frequency_cm-1": 408, "symmetry": "B1", "allowed_in": "Raman and infrared", "gruneisen_parameter": 0.37, "slope_cm-1_per_GPa": 4.9, "kinetic_energy_and_motion": "O 99%; bends PO₄ groups"}, {"frequency_cm-1": 420, "symmetry": "A1", "allowed_in": "Raman and infrared", "gruneisen_parameter": 0.04, "slope_cm-1_per_GPa": 0.6, "kinetic_energy_and_motion": "O 99%; bends PO₄ groups"}, {"frequency_cm-1": 421, "symmetry": "B2", "allowed_in": "Raman and infrared", "gruneisen_parameter": 0.05, "slope_cm-1_per_GPa": 0.7, "kinetic_energy_and_motion": "O 99%; bends PO₄ groups"}, {"frequency_cm-1": 517, "symmetry": "A1", "allowed_in": "Raman and infrared", "gruneisen_parameter": 0.19, "slope_cm-1_per_GPa": 3.1, "kinetic_energy_and_motion": "O 67%, P 32%; bends PO₄ groups"}, {"frequency_cm-1": 517, "symmetry": "B2", "allowed_in": "Raman and infrared", "gruneisen_parameter": 0.19, "slope_cm-1_per_GPa": 3.1, "kinetic_energy_and_motion": "O 67%, P 32%; bends PO₄ groups"}, {"frequency_cm-1": 542, "symmetry": "B2", "allowed_in": "Raman and infrared", "gruneisen_parameter": 0.08, "slope_cm-1_per_GPa": 1.3, "kinetic_energy_and_motion": "O 68%, P 32%; bends PO₄ groups"}, {"frequency_cm-1": 542, "symmetry": "A1", "allowed_in": "Raman and infrared", "gruneisen_parameter": 0.08, "slope_cm-1_per_GPa": 1.4, "kinetic_energy_and_motion": "O 68%, P 31%; bends PO₄ groups"}, {"frequency_cm-1": 604, "symmetry": "B1", "allowed_in": "Raman and infrared", "gruneisen_parameter": 0.06, "slope_cm-1_per_GPa": 1.2, "kinetic_energy_and_motion": "O 77%, P 22%; bends PO₄ groups"}, {"frequency_cm-1": 627, "symmetry": "A2", "allowed_in": "Raman", "gruneisen_parameter": 0.16, "slope_cm-1_per_GPa": 3.2, "kinetic_energy_and_motion": "O 86%; bends PO₄ groups"}, {"frequency_cm-1": 921, "symmetry": "B2", "allowed_in": "Raman and infrared", "gruneisen_parameter": 0.22, "slope_cm-1_per_GPa": 6.4, "kinetic_energy_and_motion": "O 57%, P 43%; stretches P–O antisymmetrically"}, {"frequency_cm-1": 921, "symmetry": "A1", "allowed_in": "Raman and infrared", "gruneisen_parameter": 0.22, "slope_cm-1_per_GPa": 6.4, "kinetic_energy_and_motion": "O 57%, P 43%; stretches P–O antisymmetrically"}, {"frequency_cm-1": 951, "symmetry": "A1", "allowed_in": "Raman and infrared", "gruneisen_parameter": 0.13, "slope_cm-1_per_GPa": 4.0, "kinetic_energy_and_motion": "O 89%; stretches P–O"}, {"frequency_cm-1": 953, "symmetry": "B2", "allowed_in": "Raman and infrared", "gruneisen_parameter": 0.14, "slope_cm-1_per_GPa": 4.2, "kinetic_energy_and_motion": "O 90%; stretches P–O"}, {"frequency_cm-1": 1009, "symmetry": "A1", "allowed_in": "Raman and infrared", "gruneisen_parameter": 0.14, "slope_cm-1_per_GPa": 4.6, "kinetic_energy_and_motion": "O 70%, P 30%; stretches P–O antisymmetrically"}, {"frequency_cm-1": 1011, "symmetry": "B2", "allowed_in": "Raman and infrared", "gruneisen_parameter": 0.16, "slope_cm-1_per_GPa": 5.2, "kinetic_energy_and_motion": "O 69%, P 31%; stretches P–O antisymmetrically"}, {"frequency_cm-1": 1063, "symmetry": "B1", "allowed_in": "Raman and infrared", "gruneisen_parameter": 0.14, "slope_cm-1_per_GPa": 4.8, "kinetic_energy_and_motion": "O 57%, P 43%; stretches P–O antisymmetrically"}, {"frequency_cm-1": 1115, "symmetry": "A2", "allowed_in": "Raman", "gruneisen_parameter": 0.19, "slope_cm-1_per_GPa": 6.7, "kinetic_energy_and_motion": "O 58%, P 42%; stretches P–O antisymmetrically"}], "bulk_modulus_GPa": 31, "percent_change_of_axes_for_1_percent_of_volume": {"a": 0.62, "b": 0.09, "c": 0.29}}, "ground_state": {"method": "r²SCAN", "program": "dft", "energy_above_hull_meV_per_atom": 0, "magnetic_order": "none"}, "notes_on_the_results": {"notes": ["Its harmonic spectrum, by frozen waves, has a mode of 62i cm⁻¹ at the zone-boundary point q = (0, 0, 1) ≡ (0, 1, 0), so the crystal may distort at 0 K, and all of this is for the undistorted structure."]}, "run_times": {"this_property": ["r²SCAN relaxation in a fixed cell, 8 runs (16 atoms, 192 k-points): from 13 s (1 step) to 43 s (7 steps) on 16 vCPUs (AMD EPYC), summing to 3.4 min.", "r²SCAN DFPT Γ-point phonons with their ground state, 3 runs (16 atoms, 30 k-points): 15 to 46 s each on 16 vCPUs, summing to 1.7 min.", "Together these used 81 vCPU-minutes."]}}